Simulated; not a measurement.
{"formula": "La3CuZn2", "space_group": "P4/mmm", "property": "optical response and colour of a metal", "method": {"name": "r²SCAN", "program": "dft", "known_error": "In our tests on 21 metals, its reflectance near 633 nm missed the measured one by 4 percentage points in the median, but by 19 to 28 in copper, TiN and AuAl₂, and in an earlier test by 38 in VN."}, "notes": ["The spectrum is that of independent particles, without local fields or spin–orbit coupling. The free electrons' damping isn't calculated, but taken as 0.1 eV. The transitions between bands are smeared by 0.1 eV, and their lifetimes, which would smooth peaks and dips, are left out.", "A reflectance is a flat surface's at normal incidence, and the colour is that of its mirror reflection in daylight. They and ε are means over polarisations. The film is free-standing and has that mean ε, and the sunlight is AM1.5G. The sphere is far smaller than the wavelength, and a value for a range is a mean over photon energy. The dip is the lowest clear local minimum from 390 to 750 nm, and its place is only rough.", "r²SCAN misplaces the f levels of La, so the transitions from or to them are unreliable.", "The lowest plasmon is taken as the first energy at which ε₁ rises through zero with an ε₂ under 2, or under 5 if that zero is sharp. The strongest peak of energy loss can lie far higher. Over 8 eV ε₁ often grazes zero, so the plasmon can be many eV wide, and another zero could have counted. Its energy hasn't been tested against measurement."], "values": {"unscreened_plasma_energy_of_free_electrons_eV": 4.46, "least_unscreened_plasma_energy_over_polarisations_eV": 4.26, "polarisation_of_plasmon_and_onset": "none, as they are those of the mean ε", "lowest_plasmon_eV": 11.67, "interband_onset_eV": null, "reflectance_percent": {"450 nm": 62, "550 nm": 60, "633 nm": 58, "650 nm": 58}, "permittivity_at_633_nm": {"ε1": -4.2, "ε2": 21}, "dip_in_reflectance": {"wavelength_nm": 670, "reflectance_percent": 57}, "interband_ε2": {"0.5 eV": 46, "0.75 eV": 30, "1 eV": 25, "1.25 eV": 28, "1.5 eV": 25, "2 eV": 20, "3 eV": 7.7, "5 eV": 7.3}, "plasmonic_quality_−ε1/ε2_at_633_nm": 0.2, "colour_CIELAB": {"L*": 82, "a*": -3, "b*": 0, "C*": 3}, "sunlight_absorbed_by_an_opaque_piece_percent": 38, "daylight_through_a_10_nm_film_percent": 23, "width_of_hyperbolic_range_eV": 0.0, "absorption_of_a_small_sphere_in_water_um2_per_um3": {"400 to 700 nm": 21, "700 to 1350 nm": 5.7}, "mean_interband_ε2_from_800_to_2500_nm": 29}, "structure": {"cell": {"a": 3.729, "c": 11.1}, "sites": [["La", "1a", 0, 0, 0], ["La", "2g", 0, 0, 0.3403], ["Cu", "1d", 0.5, 0.5, 0.5], ["Zn", "2h", 0.5, 0.5, 0.1675]], "relaxed_in": "r²SCAN", "starting_structure": "a calculated one from the Alexandria database"}, "ground_state": {"method": "r²SCAN", "program": "dft", "energy_above_hull_meV_per_atom": 21, "magnetic_order": "none"}, "notes_on_the_results": {"notes": ["The free electrons' plasma energy is 4.46 eV (4.6 across c and 4.3 along c). With the transitions between bands, the lowest plasmon lies at 11.67 eV, where the mean ε₁ rises through zero and ε₂, with the free electrons' part, is 0.33.", "The mean ε₂ of the transitions between bands is already over 1 at 0.3 eV, the lowest energy that is looked at, so no onset is given. A clear window, in which it stays under 1 just above the plasmon, is looked for only where the plasmon lies under 5 eV.", "The absorption of a small sphere of it in water has no strong, clear peak between 0.5 and 5 eV, but rises to 68 μm² per μm³ by 5 eV. The sphere's plasmon needs ε₁ near −3.5 and a small ε₂."]}, "run_times": {"this_property": ["r²SCAN single point with independent-particle optics (6 atoms, 384 k-points, 192-point k-mesh for the optics, 121 bands, k·p interpolation between the k-points): 63 s on 4 vCPUs (AMD EPYC)."]}}